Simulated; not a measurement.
{"formula": "FrOsF6", "space_group": "R-3m", "property": "band gap", "method": {"name": "HSE06, without phonons or spin–orbit coupling", "program": "dft", "known_error": "In our one test on a magnet of a 4d or 5d metal HSE06's gap was about 2 eV wider than the measured one, and in 44 magnetic insulators of 3d metals it missed by 0.7 eV on average."}, "notes": ["Whether the gap is direct is judged in the zone of the magnetic cell, which is twice as large as the crystal's primitive cell and folds its bands.", "Excitations within a partly filled d shell can absorb light far below this gap.", "Spin–orbit coupling, which is left out, may change this gap.", "The remaining notes are on the crystal's structure and ground state.", "Nearly all the compounds of Fr from which the hull is built are copies of like elements' compounds, so a missing competing phase is likelier than usual.", "The magnetic orders were compared without spin–orbit coupling, which is strong on Os, and can change which is lowest.", "r²SCAN can choose the wrong magnetic order, or give one to a crystal that really has none."], "structure": {"cell": {"a": 8.15, "c": 8.196}, "sites": [["Fr", "3a", 0, 0, 0], ["Os", "3b", 0, 0, 0.5], ["F", "18h", 0.1083, 0.8917, 0.6355]], "relaxed_in": "r²SCAN", "starting_structure": "a guess, made by putting other elements into another crystal's structure, with its cell estimated from like compounds, by learned potentials and a fit to DFT's volumes"}, "values": {"band_gap_eV": 3.83, "gap_type": "direct", "least_direct_gap_eV": 3.83, "band_gap_with_spin_orbit_eV": null}, "ground_state": {"method": "r²SCAN", "program": "dft", "energy_above_hull_meV_per_atom": 0, "band_gap_eV": 2.29, "band_gap_with_spin_orbit_eV": 1.84, "magnetic_order": "antiferromagnetic"}, "notes_on_the_results": {"notes": ["HSE06 with spin–orbit coupling isn't set up here for magnets. The change that the coupling makes in r²SCAN would leave a gap of 3.38 eV, but what it does to this partly filled shell there needn't hold in HSE06."]}, "run_times": {"this_property": ["HSE06 single point with band energies (16 atoms, 3×3×3 k-mesh, bands at 4 k-points, spin-polarised): 31 s on 32 vCPUs (Intel Xeon)."]}}